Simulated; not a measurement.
{"formula": "CsY(NH2)4", "space_group": "C2/c", "property": "spin–orbit splittings at the band edges", "method": {"name": "r²SCAN with spin–orbit coupling", "program": "dft", "known_error": "In our tests on 11 semiconductors with no atom heavier than tellurium, r²SCAN's split-off energies were typically 5% under the measured ones (in Carrier and Wei, arXiv:cond-mat/0403409), while its gaps are usually too narrow, and its spin splittings have had only one test against measurement (Sakano et al., arXiv:1205.3005)."}, "notes": ["The bands, and so the gap, were made self-consistent with spin–orbit coupling, with no atom moved.", "The crystal has an inversion, which with time reversal keeps every level twofold, so no band's spins are split.", "Coordinates of k are in the reciprocal axes of the conventional cell.", "The remaining notes are on the crystal's structure and ground state.", "The gap in r²SCAN is typically 20 to 30% too narrow, by our tests."], "values": {"r²SCAN_gap_without_the_coupling_eV": 3.06, "r²SCAN_gap_with_the_coupling_eV": 3.06, "valence_top_at": "near k = (0.24, 0.01, 0.17)", "conduction_bottom_at": "Γ", "valence_spin_splitting_meV": 0, "valence_spin_splitting_coefficient_α_eV_Å": 0, "conduction_spin_splitting_meV": 0, "conduction_spin_splitting_coefficient_α_eV_Å": 0}, "structure": {"cell": {"a": 7.329, "b": 17.94, "c": 5.827, "beta": 112.77}, "sites": [["Cs", "4e", 0, 0.193, 0.25], ["Y", "4e", 0, 0.4362, 0.25], ["N", "8f", 0.204, 0.3457, 0.1745], ["N", "8f", 0.1944, 0.4594, 0.6798], ["H", "8f", 0.1551, 0.3174, 1.0099], ["H", "8f", 0.166, 0.02, 0.2695], ["H", "8f", 0.1579, 0.1372, 0.8053], ["H", "8f", 0.1994, 0.4253, 0.8224]], "relaxed_in": "r²SCAN", "starting_structure": "a guess, made by putting other elements into another crystal's structure, and relaxing or resizing it with learned potentials"}, "ground_state": {"method": "r²SCAN", "program": "dft", "energy_above_hull_meV_per_atom": 0, "magnetic_order": "none"}, "notes_on_the_results": {"notes": ["Without the coupling, neither edge is a threefold level that lies clear of the other bands, so no split-off energy is given."]}, "run_times": {"this_property": ["r²SCAN+SOC single point with band energies (28 atoms, 32 k-points, with a search for the band edges over many further k-points): 23 s on 16 vCPUs (Intel Xeon)."]}}